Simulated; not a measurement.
{"formula": "Li14P2O3N6", "space_group": "P-3", "property": "lattice thermal conductivity", "of": {"temperature_K": 600}, "method": {"name": "the phonons' Boltzmann equation with three-phonon, four-phonon and isotope scattering, and wave-like tunnelling between branches, on forces from r²SCAN", "program": "The DFT code, phono3py 4.13 and FourPhonon 1.3, with our own scripts for the force constants", "known_error": "In our test of r²SCAN near 300 K on 7 crystals with such strongly damped phonons, it was typically a factor of 1.4 from the measured value, and mostly too low."}, "notes": ["The crystal is taken as perfectly ordered, and any mixing of its elements on one kind of site, as in a solid solution, would usually lower the conductivity, and greatly if their masses differ widely.", "The conductivity is a mean over directions, for the perfect lattice as it is at 0 K, whether or not that survives to this temperature.", "The force constants were fitted to the forces in 56 randomly displaced supercells, with Born charges found by perturbation theory with r²SCAN.", "The strongest bonds set the cubic forces' share, which says little of a loosely held atom.", "The carriers' medians are weighted by the heat that each mode carries, and that of the free path needn't be the product of the other two. These medians follow whichever modes still carry the heat, so more scattering can raise them.", "Branches are counted from the lowest at each wavevector.", "The phonons' mesh has 245 wavevectors, and a listed mode's share of the heat is that of all its equivalent wavevectors together. The modes nearest Γ also stand for the longer waves that the mesh misses, so their shares, and those of the lowest frequencies, depend on the mesh.", "Tunnelling between branches is in the conductivity, and is left out of the shares of the heat and of the medians.", "An element's sites are numbered in the order in which the structure lists them.", "Wavevectors q are in the reciprocal axes of the conventional cell.", "The remaining notes are on the crystal's structure and ground state.", "The gap in r²SCAN is typically 20 to 30% too narrow, by our tests."], "caution": "Some of these results are doubtful; see the notes after them.", "values": {"conductivity_W_per_m_K": 3.9, "conductivity_by_axis_W_per_m_K": {"a": 4.1, "b": 4.1, "c": 3.6}, "isotopically_pure_conductivity_W_per_m_K": 4.0, "conductivity_in_100_nm_grains_W_per_m_K": 3.6, "conductivity_by_axis_within_one_100_nm_grain_W_per_m_K": {"a": 3.7, "b": 3.7, "c": 3.2}, "frequency_below_which_heat_is_carried_in_100_nm_grains_cm-1": {"50%": 117, "90%": 310}, "percent_of_heat_by_the_lowest_three_branches_in_100_nm_grains": 75, "lattice_thermal_diffusivity_mm2_per_s": 0.94, "isochoric_heat_capacity_MJ_per_m3_K": 4.19, "heat_carriers": {"median_free_path_nm": 10, "median_speed_km_per_s": 5.5, "median_lifetime_ps": 1.7, "percent_of_heat_capacity_that_carries_half_the_heat": 0.54}, "frequency_below_which_heat_is_carried_cm-1": {"50%": 114, "90%": 274}, "percent_of_heat_by_frequency_cm-1": {"0 to 50": 5, "50 to 100": 36, "100 to 150": 28, "150 to 200": 15, "200 to 250": 4, "250 to 300": 2, "300 to 350": 1, "350 to 400": 1, "400 to 450": 1, "over 450": 5}, "percent_of_heat_by_branch": {"1": 22, "2": 32, "3": 24, "4": 4, "5": 5, "6": 1, "7 to 75": 12}, "modes_that_carry_the_most_heat": [{"branch": 3, "at": "q = (1/7, 0, 0)", "equivalent_wavevectors": 6, "frequency_cm-1": 90, "speed_km_per_s": 8.8, "lifetime_ps": 3.0, "percent_of_heat": 7.6}, {"branch": 2, "at": "q = (1/7, 0, 0)", "equivalent_wavevectors": 6, "frequency_cm-1": 60, "speed_km_per_s": 6.1, "lifetime_ps": 6.2, "percent_of_heat": 7.4}, {"branch": 1, "at": "q = (1/7, 0, 0)", "equivalent_wavevectors": 6, "frequency_cm-1": 54, "speed_km_per_s": 5.4, "lifetime_ps": 4.5, "percent_of_heat": 4.3}, {"branch": 3, "at": "q = (0, 1/7, 1/5)", "equivalent_wavevectors": 6, "frequency_cm-1": 116, "speed_km_per_s": 8.6, "lifetime_ps": 1.8, "percent_of_heat": 3.6}, {"branch": 3, "at": "q = (1/7, 0, 1/5)", "equivalent_wavevectors": 6, "frequency_cm-1": 118, "speed_km_per_s": 8.7, "lifetime_ps": 1.7, "percent_of_heat": 3.4}, {"branch": 2, "at": "q = (1/7, 0, 1/5)", "equivalent_wavevectors": 6, "frequency_cm-1": 74, "speed_km_per_s": 5.7, "lifetime_ps": 3.2, "percent_of_heat": 2.8}, {"branch": 2, "at": "q = (0, 1/7, 1/5)", "equivalent_wavevectors": 6, "frequency_cm-1": 77, "speed_km_per_s": 5.9, "lifetime_ps": 3.0, "percent_of_heat": 2.8}, {"branch": 1, "at": "q = (0, 0, 1/5)", "equivalent_wavevectors": 2, "frequency_cm-1": 49, "speed_km_per_s": 5.8, "lifetime_ps": 8.0, "percent_of_heat": 2.6}], "heat_capacity_weighted_anharmonic_linewidth_percent_of_frequency": 5.1, "cubic_forces_at_classical_thermal_displacements_percent_of_harmonic": 23, "four_phonon_percent_of_heat_carrying_phonons_scattering": 9, "tunnelling_percent_of_conductivity": 32}, "structure": {"cell": {"a": 5.633, "c": 7.966}, "sites": [["Li", "2c", 0, 0, 0.2503], ["Li", "6g", 0.0452, 0.3526, 0.0893], ["Li", "6g", 0.0809, 0.7035, 0.4087], ["P", "2d", "1/3", "2/3", 0.7274], ["O", "1a", 0, 0, 0], ["O", "2d", "1/3", "2/3", 0.9472], ["N", "6g", 0.0698, 0.694, 0.6748]], "relaxed_in": "r²SCAN", "starting_structure": "a calculated one from the Materials Project"}, "ground_state": {"method": "r²SCAN", "program": "dft", "energy_above_hull_meV_per_atom": 0, "magnetic_order": "none"}, "notes_on_the_results": {"notes": ["The conductivity would be 8% higher without four-phonon scattering, and unchanged in the relaxation-time approximation.", "Our own correction for the longest sound waves, which phono3py's mesh samples poorly, gives 12% of the conductivity.", "The grains' walls are taken to scatter every phonon. The conductivity in grains includes 1.3 W/(m K) of tunnelling, which was calculated again with the walls' scattering added to the modes' widths. The values by axis within one grain include tunnelling.", "Tunnelling isn't calculated again for the mean values without four-phonon scattering and with one isotope of each element, but is held at 1.3 W/(m K).", "By the fitted force constants, the lowest optical mode at Γ is 195 cm⁻¹, moving the atoms mostly perpendicular to c, with 46% of its kinetic energy on N, 31% on P and 21% on Li; and the lowest mode of the waves that double the cell, at A, is 116 cm⁻¹, moving the atoms mostly perpendicular to c, with 42% of its kinetic energy on N, 29% on Li (22% on Li3) and 27% on P. A mode can be low because its atoms are heavy, so these shares needn't show which atom is held most loosely.", "At 600 K its phonons are strongly damped. Heat then also shifts their frequencies, which is left out, and can change the value by a third or more.", "A separate calculation of its harmonic spectrum, by frozen waves, found no imaginary mode at its own wavevectors."]}, "run_times": {"this_property": ["Drawing of randomly displaced supercells: 2 s on 4 vCPUs (AMD EPYC).", "r²SCAN single point, 60 runs: from 5 s (100 atoms, 6 k-points) to 17 s (125 atoms, 2×2×2 k-mesh) on 16 vCPUs (AMD EPYC), summing to 9.7 min.", "r²SCAN DFPT permittivity and Born charges with their ground state (25 atoms, 48 k-points, further k-points of its own for the field's response): 10 s on 16 vCPUs (AMD EPYC).", "phono3py and FourPhonon, phonon Boltzmann transport with three-phonon scattering and randomly sampled four-phonon processes, after a fit of force constants to given forces (25 atoms, 245 three-phonon q-points): 4.0 min on 16 vCPUs (AMD EPYC).", "Together these used 3.7 vCPU-hours."]}}